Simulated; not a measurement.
{"formula": "Ca3MgZn", "space_group": "Pm-3m", "property": "plasma frequency and Fermi velocity", "method": {"name": "r²SCAN", "program": "The DFT code and BoltzTraP2 26.3.1", "known_error": "In our tests on 28 metals, its plasma frequencies missed the measured ones by 13% in the median and were mostly too high, most of all in the magnets Fe and FeSn, at 1.7 and 2.6 times the measured."}, "notes": ["BoltzTraP2 interpolated the bands from 330 irreducible k-points. The sums over the Fermi surface are at 300 K, without spin–orbit coupling. The plasma frequency is Drude's, unscreened. All electrons are taken to have one mean free path λ, which isn't calculated. Correlations that make electrons heavier are left out.", "These are the figures of the magnetic order that is given, and can change much with that order.", "The remaining notes are on the crystal's structure and ground state.", "r²SCAN can give a metal moments that are too large, or that the real one lacks, and can choose the wrong order."], "structure": {"cell": {"a": 7.72}, "sites": [["Ca", "1a", 0, 0, 0], ["Ca", "8g", 0.2687, 0.2687, 0.2687], ["Mg", "3d", 0.5, 0, 0], ["Zn", "3c", 0, 0.5, 0.5]], "relaxed_in": "r²SCAN", "starting_structure": "a calculated one from the Alexandria database"}, "values": {"plasma_frequency_eV": 3.27, "rms_fermi_velocity_1e5_m_per_s": 3.89, "resistivity_times_mean_free_path_1e-16_ohm_m2": 19.6, "spin_polarisation_of_current_percent": -7}, "ground_state": {"method": "r²SCAN", "program": "dft", "energy_above_hull_meV_per_atom": 78, "magnetic_order": "ferromagnetic", "kind_of_order_is_decided_in_this_method": false}, "notes_on_the_results": {"notes": ["The mean plasma frequency is 2.22 eV for the majority spin and 2.39 eV for the minority spin, which add in squares. In these sums the two spins have 0.35 and 0.47 states per eV and atom, with root-mean-square velocities of 4.05 and 3.78 × 10⁵ m/s. With one relaxation time, the current's spin polarisation is 7%, in favour of the minority spin."]}, "run_times": {"this_property": ["r²SCAN single point with band energies, 9 runs (15 atoms, 256 k-points, spin-polarised): from 11 s (bands at 19 k-points) to 1.9 min (bands at 320 k-points) on 16 vCPUs, summing to 10 min.", "BoltzTraP2, band interpolation and Boltzmann transport, 5 runs (15 atoms, 28 bands): from 5 s (19 irreducible k-points) to 13 s (330 irreducible k-points) on 4 vCPUs (AMD EPYC), summing to 35 s.", "Together these used 2.7 vCPU-hours."]}}